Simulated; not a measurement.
{"formula": "Ag2TeSe2S", "space_group": "Cc", "property": "electric field gradients and quadrupole couplings", "method": {"name": "r²SCAN+rVV10", "program": "dft", "known_error": "In our tests on 74 crystals, 83 quadrupole couplings of various elements lay typically 10% from the measured ones, and within 25% four times in five, though small ones can be far off."}, "notes": ["The gradients are for atoms at rest. Vzz is the tensor's principal value of largest size. A coupling is the size of eQVzz/h, for the isotope's tabulated quadrupole moment Q (Stone, IAEA, INDC(NDS)-0833, 2021). A site's number counts its element's sites in the structure's order.", "Spin–orbit coupling is left out, which can move the gradients at and beside Te. In our tests it moved some heavy elements' by next to nothing, and Bi's in Bi₂Se₃ by over half.", "The remaining notes are on the crystal's structure and ground state.", "r²SCAN+rVV10 puts Cu's and Ag's filled d levels too high, so such a compound's gap is typically 0.6 to 1.1 eV too narrow, and can close."], "caution": "The crystal's structure or ground state is in some doubt; see the notes after the results.", "structure": {"cell": {"a": 6.878, "b": 11.941, "c": 7.111, "beta": 109.35}, "sites": [["Ag", "4a", -0.0087, 0.0714, -0.014], ["Ag", "4a", 0, 0.2633, 0.5], ["Te", "4a", -0.0012, 0.4154, 1.0071], ["Se", "4a", 0.2067, 0.244, 0.1808], ["Se", "4a", 0.2404, 0.102, 0.7061], ["S", "4a", 0.2353, 0.4462, 0.7063]], "relaxed_in": "r²SCAN+rVV10", "starting_structure": "a calculated one from the Open Quantum Materials Database"}, "values": {"sites": {"Ag1": {"Vzz_1e21_V_per_m2": -6.7, "asymmetry": 0.24}, "Ag2": {"Vzz_1e21_V_per_m2": 6.49, "asymmetry": 0.74}, "Te": {"Vzz_1e21_V_per_m2": -18.0, "asymmetry": 0.58}, "Se1": {"Vzz_1e21_V_per_m2": 36.4, "asymmetry": 0.05}, "Se2": {"Vzz_1e21_V_per_m2": 33.2, "asymmetry": 0.15}, "S": {"Vzz_1e21_V_per_m2": 17.2, "asymmetry": 0.05, "Vzz_axis": "towards a neighbouring Te", "isotope": "33S", "quadrupole_coupling_size_MHz": 28.9, "highest_NQR_line_MHz": 14.5}}}, "ground_state": {"method": "r²SCAN+rVV10", "program": "dft", "energy_above_hull_meV_per_atom": 15, "magnetic_order": "none"}, "notes_on_the_results": {"notes": ["Among the atoms of S, Vzz lies along 2 different directions.", "By Löwdin's projections, S's p orbital along the axis of Vzz holds 1.23 electrons, and the two across it 1.73 each on average. These counts move charge from anions to cations, so they compare only between sites with like neighbours, and to about 0.03 electron. In our tests such counts followed large changes of a gradient, but not always those of about 10%.", "The remaining notes are on the crystal's structure and ground state.", "The crystal's relaxation moved far from the starting structure.", "Another structure of this formula, one from OQMD in space group Cc too but with its atoms arranged differently, lies 12 meV per atom below the crystal."]}, "run_times": {"this_property": ["r²SCAN+rVV10 single point with electric field gradients (12 atoms, 160 k-points): 11 s on 16 vCPUs (AMD EPYC).", "r²SCAN+rVV10 single point (12 atoms, 160 k-points): 25 s on 16 vCPUs (AMD EPYC).", "Together these used 9.6 vCPU-minutes."]}}